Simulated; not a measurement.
{"film": "Ir", "face": "Ir(100)", "precursor": "Ir(EtCp)(chd)", "co_reactants": ["H2"], "abbreviations": {"EtCpH": "1-ethylcyclopentadiene, C7H10", "EtCp": "ethylcyclopentadienyl, C7H9", "chd": "1,3-cyclohexadiene, C6H8", "C6H6": "benzene, C6H6"}, "about": "A calculated cycle of thermal atomic layer deposition (ALD), in growth on one face of the film itself, so it says nothing of nucleation on another material. Its values are calculated, and use a measurement only where they say so. The precursor and the process may never have been tried, and volatility wasn't calculated. * marks an adsorbed species, (g) a gas and (s) a solid. Formulas show which atoms are joined, and no multiple bonds.", "caveat": "In rev-vdW-DF2's tests of this slab with Cl, CO and an adatom, a finer k-mesh than the energies' moved an energy of adsorption by up to 0.009 eV (0.5%), a wider cell (where the site was the same) by 0.02 eV (0.9%), and more held layers by 0.06 eV (3.3%), where the percentages are of those energies' mean size. This face is as it was cut. A real clean Ir(100) takes on a denser, nearly hexagonal top layer, which many adsorbates undo, and which wasn't calculated.", "series": ["Thermal ALD on Ir(100) with H2, in which the metal's precursor changes", "Thermal ALD on Ir(100) from Ir(EtCp)(chd), in which the co-reactant changes", "Thermal ALD from Ir(EtCp)(chd) and H2, in which the film or its face changes"], "conditions": "Ir(EtCp)(chd) at 10 Pa for 2 s, then H2 at 100 Pa for 10 s, each followed by 5 s in vacuum.", "method": {"slab": "The slab was cut from the crystal at rev-vdW-DF2's lattice (a = 3.859 Å), and is 7.7 Å thick, with its lowest 60% of atoms held. In rev-vdW-DF2 its surface energy is 22% above that of the lowest face that was tried, (111).", "dft": "Plane-wave PAW DFT in our DFT code. Each adsorbed fragment and each step was calculated alone on a slab about 11 to 14 Å wide. Learned potentials proposed poses and paths, and rev-vdW-DF2 gave the structures and the adsorbates' harmonic vibrations. r²SCAN+rVV10, optB88-vdW and RPBE are single points on those. optB88-vdW is close kin to rev-vdW-DF2, so their agreement shows little. RPBE has no dispersion, and can leave a molecule unbound on those structures, which acts as a false barrier to its landing, so its kinetics means little for bulky precursors.", "network": "The steps were listed by rule: the loss of each ligand, the scissions of small fragments, chosen transfers of H and of ligands, and the ways to volatile products. A step outside that list may be faster. A metal complex or silane that any of our cycles doses is taken only in the pose in which it lands, even where a step makes it on the face. Some have a form that is lower by 0.2 to about 2 eV, so such a step can be far too slow. A larger ligand breaks down only by the one or two routes that a rough search with the learned potential PET-MAD found easiest, and takes H in one order. That choice matters: for one Ru precursor, adding other cycles' carbon fragments cut the growth 7 to 600 times, and the precursor's own deposition thousands of times.", "rates": "Harmonic transition-state theory, on the adsorbates' own modes less a saddle's lowest, with those under 50 cm⁻¹ raised to that, and ideal gases with their full entropy. There's no tunnelling, and equivalent paths count once. Diffusion and a molecule's landing in its adsorbed state are assumed to have no barrier. An atom joins or leaves a solid, with no barrier, as a bare adatom. On a flat face a lone one usually lies well above the solid, so the last ligand may leave more easily at a real step or island. A metal atom can also do so with one of the face's O, as at a kink, and in a further run with one halogen. Either can give etching, which may or may not be real. Where DFT's layers of a compound film's own elements, or of Al or Zn, gather into islands, atoms also pass straight between those and the solids, which can speed etching as well as growth, though a step's values are a lone adatom's. Other atoms first have to leave theirs.", "simulation": "Our own mean-field rate equations, with 15 sites a nm² and nothing fitted to measurements, ran from the clean face for up to 100 cycles. Residues can go on building up for thousands, so even a growth that isn't marked as still changing may later fall, or stop. By-products never return, one with a metal, Si or B but no C or H leaves no faster than its vapour pressure in that functional allows (where it isn't also a reactant, and the calculated solids and 100 Pa of O2 can make it up; RPBE's is often many powers of ten above the others', and can give false etching), and the face keeps its structure. In a cycle, residues stay on top and block the face, and a solid that their chemical potentials favour is only noted. The precursor was also run by itself, on the steps that all its cycles on this face share, and once more with its metal's carbides, nitrides, oxides and phosphides free to grow and one atomic layer of the film within reach. Any carbon of its own can also become graphite, with no barrier, in a third such run, and in no other. In those three its own O, and its N except on a nitride, are crowded as its other fragments are. No other solid has a surface of its own, so the model can miss the growth of an oxide that ends a real window. The cycles ended sooner only where they repeated exactly, or were very slow to integrate. Any others are marked as still changing if their deposit varied by over 5% plus 0.005 atoms a nm² in the last 30, unless they swing. A swing's mean can depend on the time steps. Bare foreign adatoms that are under 1e-20 a site name no solid, unless the face also holds islands of them, or bare carbon chains.", "crowding": "A fragment's binding weakens as in DFT's layers of it, or of one with the same two or more atoms other than H, and steeply beyond the densest, which a small cell can make too sharp for a large ligand. Any other, and NH3, is raised by the layer's spreading pressure times its van der Waals footprint, and if it's volatile by at most its binding. Any attraction in DFT's layers is left out, unless single atoms gather into islands. A gas with a calculated vapour pressure counts as volatile above 1e-4 Pa, a sharp switch that can itself start or stop the growth. Only this cycle's own layers lend their curves, so another cycle on this face may crowd the same fragment differently. A molecule that may lie on top of the layer takes almost no room, so one that evaporates slowly can pile up past a layer. A metal complex's saddle is raised as its reactants are, and any other by the mean of its two sides. There are no hydrogen bonds between unlike species, so NH3 and H2O are hindered too much. In 5678 of our rev-vdW-DF2 calculations of a fragment or a saddle in a layer of another, made after this rule was chosen, the mean rise was 0.52 eV, and 0.80 eV by this rule, whose mean error was 0.50 eV (77% of the rises' mean size). 40% of those layers were of O, CO, Cl or F, and 75% on pure metals. A full layer can jam, since a step's products need their whole size in it, which can give a false lack of growth. Growth can be very sensitive to those sizes: making one residue 7% smaller cut one cycle's a hundredfold, and giving fragments that differ only in H their own sizes, in place of one, moved some onsets by over 200 K, in several functionals alike. The model also assumes that H crowds only H, that bare metal atoms crowd only each other, that a co-reactant's own O, N, halogen, Si, B, Al or Zn species crowd only each other (but for O beside a halide or oxide precursor), and that all the rest crowd each other. In DFT's layers those groups do crowd each other. The assumption stands in for a real layer's defects and for reactions on top of it, so the groups' amounts can add up to more than a real face holds. One further run has a single group. Where a layer was calculated in two cells, and its lone fragment binds more strongly in the wider one than in the narrower, that gain is left out, as is any smaller repulsion."}, "checks_against_measurements": ["This model missed our pass mark against published processes (70% of each outcome right, and temperatures within 50 K, better than guessing their median and 75% in order). So did an earlier version, whose cases guided its changes. It ran at its own doses, on flat faces, and is fitted to no case, but wasn't built blind to any. Growth counted, self-limited or not, at any temperature that the paper tried, unless one foreign solid stayed favoured. The figures are rev-vdW-DF2's. Its new cases are too few for a pass. Of 6 processes that grew the metal, it grew it in 3, but all of those are just old cases with one more dose. In 6 that grew an oxide or a nitride, it grew no metal, but nothing else either. For 7 precursors, its temperatures of decomposition were a mean 219 K from the published ones (42% of the absolute temperature; +162 K with its sign), or 120 K (23%; +40 K) if their carbon can become graphite, against 85 K for guessing their median. Many of the published ones are only upper bounds, and one is disputed. On the old cases, which are no test of the changes, it grew the metal in 19 of the 24 that did (RPBE in 4, and rev-vdW-DF2 in 2 if every adsorbate crowds every other), and wrongly in 3 of the 11 that didn't. It was off by 78 K (16%; +58 K) in 18 lowest reported temperatures of growth, against 47 K for guessing, and by 267 K (50%; +255 K) in 8 of decomposition, or 126 K (24%; +37 K) with graphite, against 86 K. Temperatures outside 50 to 650 °C count as those ends, and without graphite 9 of the 15 precursors didn't decompose below 650 °C. Most of the processes that grew the metal burn the ligands of Ru, Rh or Ir, and none confirms the model's growth from a chloride, or of a silicide or an aluminide.", "The model also missed our pass mark on published processes for Co, Cu, Ni, Pt, W and four nitrides, with no silicide or aluminide among them. They were listed beforehand, but the model was then changed after runs on closely related cycles, and a few weren't calculated. In rev-vdW-DF2 it grew the metal in 13 of 15 that did (7 if every adsorbate crowds every other, and 4 in RPBE), though two of those were only a Cu precursor's own decomposition. The count stayed at 13 until more of nitrogen's steps were added, which made it 14, but that came after these results had been seen, so the gain is no test. It grew the metal in just 2 of 12 more that had been set aside as poorer tests. It grew a conducting nitride in 2 of 10 that did, and only from 450 °C. Of 28 that gave an oxide, another nitride or nothing, it wrongly grew the conductor in 11 (4 with that crowding), and nothing in 14. With O₂ or O₃ as the only co-reactant, all 12 processes of Co, Cu, Ni and W really gave oxides, but it gave the metal in 7. It was off by a mean 122 K (23% of the absolute temperature; +89 K with its sign) in 11 lowest reported temperatures of growth, most of all on the nitrides, against 79 K for guessing their median. In 11 temperatures of decomposition, many only bounds and none on Cu or Ni, it was off by 264 K (51%; +264 K), or 135 K (26%; +84 K) with graphite, against 66 K. Those figures count as 650 °C the 2 that didn't grow below that, and the 7 that didn't decompose (1 with graphite).", "Against the tabulated enthalpies of 26 whole reactions of 12 precursors (halides, carbonyls and RuO₄), for each molecule of precursor, the mean absolute error was 1.57 eV (47% of the mean size) in rev-vdW-DF2, 1.59 (47%) in r²SCAN+rVV10, 1.94 (57%) in optB88-vdW and 1.76 (52%) in RPBE. Every one was too far uphill in every method, so the methods' spread doesn't show this error. VASP repeated three of them in all but RPBE, and was a further 0.05 to 0.36 eV uphill (2% to 13% of the error). In rev-vdW-DF2, 93 differences between them of over 0.3 eV (5.1 on average) were 15% off, and 95% had the right sign. So rev-vdW-DF2 missed our pass mark (0.5 eV and 15%). For 3 that burn two precursors' ligands, the mean absolute error was 5.53 eV (8.9% of the mean size) in rev-vdW-DF2, 4.46 (7.1%) in r²SCAN+rVV10, 5.67 (9.1%) in optB88-vdW and 4.88 (7.8%) in RPBE. So rev-vdW-DF2 missed our pass mark (the same).", "Against 15 barriers of small molecules on Ru, Rh, Ir and NiAl, derived from measurements (three are those of functionals that match molecular beams, one of them RPBE), the mean absolute error was 0.41 eV (46% of the mean size) in rev-vdW-DF2, 0.50 (55%) in r²SCAN+rVV10, 0.35 (39%) in optB88-vdW and 0.16 (18%) in RPBE. On average rev-vdW-DF2 put the 7 from the gas 0.56 eV (77%) too low, the 5 splittings on the surface 0.29 eV (31%) too low and the 3 recombinations 0.28 eV (22%) too high. In rev-vdW-DF2, 29 differences between them of over 0.2 eV (0.87 on average) were 58% off, and 86% had the right sign. So rev-vdW-DF2 missed our pass mark (0.2 eV and 25%, with differences under 50% off and 85% right in sign). RPBE met it. Trends between faces are barely tested. No measured case had a halogen, a precursor or a large ligand, or was on Mo or a silicide.", "Against 9 binding energies of H, O and small molecules on Ru, Rh and Ir, derived from measurements, the mean absolute error was 0.33 eV (29% of the mean size) in rev-vdW-DF2, 0.49 (43%) in r²SCAN+rVV10, 0.33 (29%) in optB88-vdW and 0.29 (25%) in RPBE. In rev-vdW-DF2, all of them were too strong. RPBE's error is mostly that of NH₃ and two alkanes, which it binds too weakly or not at all. In rev-vdW-DF2, 7 differences between them of over 0.2 eV (0.61 on average) were 25% off, and 100% had the right sign. So rev-vdW-DF2 missed our pass mark (0.2 eV and 25%, with differences under 50% off and 85% right in sign). Trends between faces are barely tested. No measured case had a halogen, a precursor or a large ligand, or was on Mo or a compound."], "this_network": {"fragments": 72, "steps": {"with a saddle": 84, "with an estimated top": 5, "dropped, since a fragment of theirs falls apart by itself": 1, "left out for want of a value": 1}, "layers": 8, "left_out": ["C2H5* → CH3* + CH2*"]}, "how_steps_are_given": "Each functional's list is the reaction energy and the barrier (electronic, in eV), and log10 of the rate constant per second at 200, 300 and 400 °C. All are for the bare face, and count from reactants that lie apart, so crowding changes them. A rate is the constant times each reactant's coverage, and a landing's is for one site at its dose's pressure. The bonds and the prefactor are rev-vdW-DF2's, and the prefactor goes with the electronic barrier at 300 °C. The lists of fastest steps rank only scissions, chosen transfers and desorption, and not additions or most other reverse steps, which may be faster.", "cycle": {"simulation": "rev-vdW-DF2's at 350 °C", "outcome": "self-limited growth", "its last cycle's balance for each Ir atom, to two figures, without traces but with side reactions, which an endless supply of gas can make huge": "Ir(EtCp)(chd)(g) + 12 H2(g) → Ir(s) + 0.56 C6H6(g) + 9.6 CH4(g)", "route": "One closed route along that cycle's net flows, for one unit of Ir. Others run beside it, so its net reaction needn't be the balance.", "net": {"reaction": "Ir(EtCp)(chd)(g) + 35/2 H2(g) → Ir(s) + 13 CH4(g)", "electronic energy, and free energy at 200, 300 and 400 °C with each gas at 1 bar, in eV": {"rev-vdW-DF2": [-14.19, -9.39, -8.92, -8.39], "r²SCAN+rVV10": [-15.9, -11.1, -10.62, -10.09], "optB88-vdW": [-14.19, -9.4, -8.92, -8.39], "RPBE": [-15.87, -11.07, -10.6, -10.06]}, "agreement": "The functionals agree on the sign at 300 °C, where they differ by up to 1.70 eV, or 17% of its mean size.", "by_other_methods": {"about": "Enthalpy at 298 K, partly from measurement. The gases and the solid's free atoms are in each method, in Gaussians, with rev-vdW-DF2's vibrations. The atoms condense by their elements' measured enthalpies of sublimation (CRC Handbook, 2000), and a compound forms from its elements in rev-vdW-DF2. It has no spin–orbit coupling, whose lowering of a heavy atom would put deposition further downhill. No rate or simulation uses it. Against the tabulated enthalpies of 12 reductions of gaseous halides and oxides by H₂, the mean absolute error was 0.46 eV (20% of the mean size) in ωB97M-V, 0.55 (23%) in ωB97M(2) and 0.35 (15%) in CCSD(T). So ωB97M-V missed our pass mark (0.5 eV and 15%). On the 26 reactions by which the slabs' methods were checked, the mean absolute error was 0.72 eV (21% of the mean size) in ωB97M-V, 0.85 (25%) in ωB97M(2) and 0.32 (9.4%) in CCSD(T). On the 3 that burn ligands, the mean absolute error was 1.68 eV (2.7% of the mean size) in ωB97M-V, 1.68 (2.7%) in ωB97M(2) and 0.32 (2.1%) in CCSD(T) (on the 1 that gave a value). No scored case had Rh or Ir.", "enthalpy_at_25_°C_eV": {"CCSD(T)": -12.06, "ωB97M-V": -12.72, "ωB97M(2)": -11.86}}}, "doses": [{"dose": "Ir(EtCp)(chd)", "sum": "Ir(EtCp)(chd)(g) + C* → Ir(s) + 3/2 CCCHCHCC* + CHCCHCHC* + 11/2 H2(g)", "steps": [{"step": "Ir(EtCp)(chd)(g) → Ir(EtCp)(chd)*", "rev-vdW-DF2": [-1.62, 0.0, 3.6, 3.6, 3.5], "r²SCAN+rVV10": [-1.98, 0.0, 3.6, 3.6, 3.5], "optB88-vdW": [-1.7, 0.0, 3.6, 3.6, 3.5], "RPBE": [0.07, 0.07, -2.3, -2.0, -1.8]}, {"step": "Ir(EtCp)(chd)* → Ir(chd)* + (EtCp)*", "note": "Its top isn't a converged saddle, but is held where a learned potential's was.", "rev-vdW-DF2": [-4.15, 11.4, 11.6, 11.7], "r²SCAN+rVV10": [-4.49, 0.1, 12.1, 12.1, 12.2], "optB88-vdW": [-4.03, 0.26, 10.4, 10.7, 11.0], "RPBE": [-3.46, 8.0, 8.7, 9.3], "log10_prefactor": 13.0}, {"step": "Ir(chd)* → Ir(cyclo[CH2CHCHCHCHCH])* + H*", "rev-vdW-DF2": [-0.42, 0.44, 8.8, 9.3, 9.6], "r²SCAN+rVV10": [-0.53, 0.36, 9.7, 10.0, 10.2], "optB88-vdW": [-0.35, 0.57, 7.5, 8.2, 8.7], "RPBE": [-0.26, 1.09, 1.8, 3.5, 4.7], "bonds_at_the_saddle": "C–H 1.59 Å", "log10_prefactor": 13.1}, {"step": "(EtCp)* → cyclo[C(CH2CH2)CHCHCHCH]* + H*", "rev-vdW-DF2": [-0.48, 0.44, 8.6, 9.1, 9.6], "r²SCAN+rVV10": [-0.63, 0.37, 9.4, 9.8, 10.1], "optB88-vdW": [-0.4, 0.55, 7.5, 8.2, 8.8], "RPBE": [-0.1, 0.78, 5.0, 6.2, 7.0], "bonds_at_the_saddle": "C–H 1.44 Å", "log10_prefactor": 13.0}, {"step": "cyclo[C(CH2CH2)CHCHCHCH]* → cyclo[C(CH2CH)CHCHCHCH]* + H*", "rev-vdW-DF2": [-0.5, 0.14, 12.5, 12.6, 12.6], "r²SCAN+rVV10": [-0.61, 0.08, 13.0, 13.1, 13.0], "optB88-vdW": [-0.41, 0.22, 11.6, 11.8, 12.0], "RPBE": [-0.41, 0.21, 11.7, 11.9, 12.1], "bonds_at_the_saddle": "C–H 1.50 Å", "log10_prefactor": 13.8}, {"step": "Ir(cyclo[CH2CHCHCHCHCH])* → Ir* + cyclo[CH2CHCHCHCHCH]*", "rev-vdW-DF2": [-0.63, 5.5, 6.6, 7.4], "r²SCAN+rVV10": [-0.69, 0.57, 6.7, 7.5, 8.2], "optB88-vdW": [-0.6, 0.75, 4.7, 5.9, 6.8], "RPBE": [0.01, 1.45, -2.8, -0.2, 1.5], "bonds_at_the_saddle": "Ir–C 3.10 Å", "log10_prefactor": 12.5}, {"step": "cyclo[C(CH2CH)CHCHCHCH]* → cyclo[C(CH2C)CHCHCHCH]* + H*", "rev-vdW-DF2": [-0.14, 7.3, 8.3, 9.1], "r²SCAN+rVV10": [-0.25, 0.63, 7.6, 8.6, 9.3], "optB88-vdW": [-0.1, 0.72, 6.7, 7.8, 8.7], "RPBE": [-0.1, 0.71, 6.8, 7.9, 8.7], "bonds_at_the_saddle": "C–H 1.41 Å", "log10_prefactor": 14.1}, {"step": "cyclo[C(CH2C)CHCHCHCH]* → CHCHCHCHCCH2C*", "rev-vdW-DF2": [0.38, 1.09, 1.7, 3.7, 5.1], "r²SCAN+rVV10": [0.2, 1.07, 1.9, 3.9, 5.2], "optB88-vdW": [1.14, 1.2, 3.2, 4.7], "RPBE": [0.51, 1.13, 1.3, 3.3, 4.7], "bonds_at_the_saddle": "C–C 1.97 Å", "log10_prefactor": 13.3}, {"step": "cyclo[CH2CHCHCHCHCH]* → C6H6* + H*", "rev-vdW-DF2": [7.9, 8.9, 9.6], "r²SCAN+rVV10": [-0.79, 0.56, 8.3, 9.2, 9.8], "optB88-vdW": [-0.61, 7.1, 8.2, 9.0], "RPBE": [-0.57, 0.66, 7.2, 8.3, 9.0], "bonds_at_the_saddle": "C–H 1.33 Å", "log10_prefactor": 14.1}, {"step": "CHCHCHCHCCH2C* → CHCCHCHCCH2C* + H*", "rev-vdW-DF2": [0.13, 11.7, 11.9, 12.1], "r²SCAN+rVV10": [-0.7, 11.3, 11.6, 11.7], "optB88-vdW": [-0.69, 0.12, 11.7, 11.9, 12.1], "RPBE": [-0.7, 0.09, 12.1, 12.2, 12.3], "bonds_at_the_saddle": "C–H 1.35 Å", "log10_prefactor": 13.0}, {"step": "C6H6* → cyclo[CCHCHCHCHCH]* + H*", "rev-vdW-DF2": [0.66, 1.35, -0.1, 2.1, 3.7], "r²SCAN+rVV10": [0.6, 1.35, -0.2, 2.1, 3.7], "optB88-vdW": [0.72, 1.43, -1.0, 1.4, 3.1], "RPBE": [0.72, 1.41, -0.8, 1.6, 3.3], "bonds_at_the_saddle": "C–H 1.55 Å", "log10_prefactor": 14.0}, {"step": "CHCCHCHCCH2C* → CHCCHCHC* + CH2C*", "rev-vdW-DF2": [0.19, 1.16, 2.2, 4.3, 5.7], "r²SCAN+rVV10": [0.15, 1.24, 1.4, 3.6, 5.2], "optB88-vdW": [0.26, 1.11, 2.8, 4.7, 6.1], "RPBE": [0.14, 1.1, 2.9, 4.8, 6.2], "bonds_at_the_saddle": "C–C 2.50 Å", "log10_prefactor": 14.5}, {"step": "cyclo[CCHCHCHCHCH]* → cyclo[CCCHCHCHCH]* + H*", "rev-vdW-DF2": [-0.3, 0.37, 10.4, 10.9, 11.3], "r²SCAN+rVV10": [-0.36, 0.36, 10.4, 11.0, 11.3], "optB88-vdW": [-0.32, 0.37, 10.4, 10.9, 11.3], "RPBE": [-0.43, 0.25, 11.6, 12.0, 12.2], "bonds_at_the_saddle": "C–H 1.44 Å", "log10_prefactor": 14.2}, {"step": "cyclo[CCCHCHCHCH]* → CCHCHCHCHC*", "rev-vdW-DF2": [0.3, 1.7, -4.3, -1.2, 0.9], "r²SCAN+rVV10": [0.23, 1.63, -3.5, -0.6, 1.4], "optB88-vdW": [0.55, 1.75, -4.8, -1.7, 0.5], "RPBE": [0.51, 1.83, -5.7, -2.4, -0.1], "bonds_at_the_saddle": "C–C 2.22 Å", "log10_prefactor": 13.7}, {"step": "CCHCHCHCHC* → CCHCHCHCC* + H*", "rev-vdW-DF2": [-0.34, 8.8, 9.6, 10.1], "r²SCAN+rVV10": [-0.48, 0.42, 9.6, 10.2, 10.6], "optB88-vdW": [-0.32, 0.52, 8.5, 9.3, 9.9], "RPBE": [-0.28, 0.54, 8.2, 9.1, 9.7], "bonds_at_the_saddle": "C–H 1.41 Å", "log10_prefactor": 13.9}, {"step": "CCHCHCHCC* → CCCHCHCC* + H*", "rev-vdW-DF2": [-0.34, 8.9, 9.7, 10.2], "r²SCAN+rVV10": [-0.48, 0.42, 9.7, 10.3, 10.7], "optB88-vdW": [-0.32, 0.53, 8.5, 9.3, 9.9], "RPBE": [-0.27, 0.56, 8.2, 9.0, 9.7], "bonds_at_the_saddle": "C–H 1.41 Å", "log10_prefactor": 14.0}, {"step": "CH2C* → CHC* + H*", "rev-vdW-DF2": [-0.34, 0.41, 9.7, 10.2, 10.6], "r²SCAN+rVV10": [-0.43, 0.37, 10.1, 10.6, 10.9], "optB88-vdW": [-0.3, 0.44, 9.3, 9.9, 10.4], "RPBE": [-0.23, 0.5, 8.7, 9.5, 10.0], "bonds_at_the_saddle": "C–H 1.44 Å", "log10_prefactor": 13.8}, {"step": "2 CHC* → CCHCHC*", "times": "1/2", "rev-vdW-DF2": [0.29, 1.6, -4.2, -1.2, 0.9], "r²SCAN+rVV10": [0.35, 1.71, -5.4, -2.2, 0.0], "optB88-vdW": [0.3, 1.59, -4.2, -1.2, 0.9], "RPBE": [0.27, 1.64, -4.6, -1.6, 0.6], "bonds_at_the_saddle": "C–C 2.00 Å", "log10_prefactor": 12.8}, {"step": "CCHCHC* + C* → CCHCHCC*", "times": "1/2", "rev-vdW-DF2": [0.43, 1.81, -6.1, -2.7, -0.4], "r²SCAN+rVV10": [0.5, 2.0, -8.0, -4.4, -1.7], "optB88-vdW": [0.3, 1.79, -5.9, -2.6, -0.2], "RPBE": [0.45, 1.8, -5.9, -2.6, -0.3], "bonds_at_the_saddle": "C–C 1.87 Å", "log10_prefactor": 13.2}, {"step": "CCHCHCC* + C* → CCCHCHCC*", "times": "1/2", "rev-vdW-DF2": [0.0, 1.39, -1.9, 0.7, 2.5], "r²SCAN+rVV10": [0.08, 1.5, -3.1, -0.3, 1.7], "optB88-vdW": [0.0, 1.34, -1.3, 1.2, 2.9], "RPBE": [0.02, 1.42, -2.1, 0.5, 2.3], "bonds_at_the_saddle": "C–C 2.22 Å", "log10_prefactor": 12.9}, {"step": "2 H* → H2*, with no saddle by assumption", "times": "11/2", "note": "Many starts of H2* fell apart as they relaxed on the learned potential PET-MAD, so the simulation lets it split and rejoin with no saddle, beside any path that has one. DFT didn't test that.", "reaction_energy_eV": {"rev-vdW-DF2": 1.24, "r²SCAN+rVV10": 1.51, "optB88-vdW": 1.13, "RPBE": 1.04}}, {"step": "H2* → H2(g)", "times": "11/2", "rev-vdW-DF2": [0.05, 0.05, 11.7, 11.6, 11.6], "r²SCAN+rVV10": [0.07, 0.07, 11.5, 11.5, 11.4], "optB88-vdW": [0.06, 0.06, 11.5, 11.5, 11.5], "RPBE": [-0.03, 0.0, 12.6, 12.3, 12.2], "log10_prefactor": 12.1}, {"step": "Ir* → Ir(s)", "reaction_energy_eV": {"rev-vdW-DF2": -0.85, "r²SCAN+rVV10": -0.91, "optB88-vdW": -0.74, "RPBE": -0.7}}]}, {"dose": "H2", "sum": "3/2 CCCHCHCC* + CHCCHCHC* + 23 H2(g) → 13 CH4(g) + C*", "steps": [{"step": "CCCHCHCC* → CCHCHCC* + C*", "times": "3/2", "rev-vdW-DF2": [0.0, 1.39, -1.4, 1.2, 2.9], "r²SCAN+rVV10": [-0.08, 1.42, -1.7, 0.9, 2.8], "optB88-vdW": [0.0, 1.33, -0.7, 1.7, 3.4], "RPBE": [-0.02, 1.39, -1.4, 1.1, 2.9], "bonds_at_the_saddle": "C–C 2.22 Å", "log10_prefactor": 13.4}, {"step": "CHCCHCHC* → CHCHC* + CHC*", "rev-vdW-DF2": [0.35, 1.71, -3.9, -0.8, 1.4], "r²SCAN+rVV10": [0.28, 1.8, -4.8, -1.6, 0.7], "optB88-vdW": [0.35, 1.64, -3.1, -0.1, 1.9], "RPBE": [0.32, 1.62, -2.9, 0.0, 2.1], "bonds_at_the_saddle": "C–C 2.16 Å", "log10_prefactor": 14.2}, {"step": "CCHCHCC* → CCHCHC* + C*", "times": "3/2", "rev-vdW-DF2": [-0.43, 1.38, -0.4, 2.0, 3.8], "r²SCAN+rVV10": [-0.5, 1.5, -1.7, 1.0, 2.9], "optB88-vdW": [-0.3, 1.49, -1.6, 1.1, 3.0], "RPBE": [-0.45, 1.35, -0.1, 2.3, 4.0], "bonds_at_the_saddle": "C–C 1.87 Å", "log10_prefactor": 14.2}, {"step": "CCHCHC* → 2 CHC*", "times": "3/2", "rev-vdW-DF2": [-0.29, 1.3, 0.1, 2.4, 4.0], "r²SCAN+rVV10": [-0.35, 1.35, -0.5, 1.9, 3.6], "optB88-vdW": [-0.3, 1.29, 0.2, 2.5, 4.1], "RPBE": [-0.27, 1.37, -0.6, 1.8, 3.5], "bonds_at_the_saddle": "C–C 2.00 Å", "log10_prefactor": 13.9}, {"step": "CHCHC* → CHC* + CH*", "rev-vdW-DF2": [-0.79, 1.01, 3.0, 4.8, 6.1], "r²SCAN+rVV10": [-0.9, 0.97, 3.4, 5.1, 6.3], "optB88-vdW": [1.04, 2.7, 4.5, 5.8], "RPBE": [-0.76, 1.05, 2.6, 4.5, 5.8], "bonds_at_the_saddle": "C–C 1.99 Å", "log10_prefactor": 13.7}, {"step": "H2(g) → H2*", "times": "23", "rev-vdW-DF2": [-0.05, 0.0, 5.8, 5.7, 5.7], "r²SCAN+rVV10": [-0.07, 0.0, 5.8, 5.7, 5.7], "optB88-vdW": [-0.06, 0.0, 5.8, 5.7, 5.7], "RPBE": [0.03, 0.03, 5.8, 5.7, 5.7]}, {"step": "H2* → 2 H*, with no saddle by assumption", "times": "23", "note": "Many starts of H2* fell apart as they relaxed on the learned potential PET-MAD, so the simulation lets it split and rejoin with no saddle, beside any path that has one. DFT didn't test that.", "reaction_energy_eV": {"rev-vdW-DF2": -1.24, "r²SCAN+rVV10": -1.51, "optB88-vdW": -1.13, "RPBE": -1.04}}, {"step": "CHC* + H* → C2H2*", "times": "5", "rev-vdW-DF2": [-0.21, 0.73, 5.1, 6.5, 7.4], "r²SCAN+rVV10": [-0.11, 0.81, 4.2, 5.8, 6.8], "optB88-vdW": [-0.27, 0.73, 5.1, 6.5, 7.4], "RPBE": [-0.26, 0.72, 5.2, 6.6, 7.5], "bonds_at_the_saddle": "C–H 1.47 Å", "log10_prefactor": 12.9}, {"step": "C2H2* → 2 CH*", "times": "5", "rev-vdW-DF2": [-0.46, 1.28, 0.3, 2.6, 4.2], "r²SCAN+rVV10": [-0.61, 1.28, 0.4, 2.7, 4.3], "optB88-vdW": [-0.34, 1.27, 0.4, 2.7, 4.3], "RPBE": [-0.44, 1.28, 0.3, 2.6, 4.2], "bonds_at_the_saddle": "C–C 2.02 Å", "log10_prefactor": 13.9}, {"step": "C* + H* → CH*", "times": "2", "rev-vdW-DF2": [-0.09, 0.95, 3.2, 4.9, 6.2], "r²SCAN+rVV10": [-0.01, 1.04, 2.1, 4.1, 5.5], "optB88-vdW": [-0.13, 0.96, 3.1, 4.9, 6.1], "RPBE": [-0.14, 0.94, 3.3, 5.0, 6.2], "bonds_at_the_saddle": "C–H 1.46 Å", "log10_prefactor": 13.3}, {"step": "CH* + H* → CH2*", "times": "13", "rev-vdW-DF2": [0.81, 1.09, 1.9, 3.9, 5.3], "r²SCAN+rVV10": [0.95, 1.15, 1.2, 3.3, 4.8], "optB88-vdW": [0.68, 1.08, 1.9, 3.9, 5.3], "RPBE": [0.71, 1.07, 2.0, 4.0, 5.4], "bonds_at_the_saddle": "C–H 1.45 Å", "log10_prefactor": 13.4}, {"step": "CH2* + H* → CH3*", "times": "13", "rev-vdW-DF2": [0.41, 0.53, 7.2, 8.3, 9.0], "r²SCAN+rVV10": [0.46, 0.58, 6.7, 7.9, 8.7], "optB88-vdW": [0.39, 0.54, 7.2, 8.2, 9.0], "RPBE": [0.36, 0.51, 7.5, 8.5, 9.2], "bonds_at_the_saddle": "C–H 1.55 Å", "log10_prefactor": 12.9}, {"step": "CH3* + H* → CH4*", "times": "13", "rev-vdW-DF2": [0.41, 0.77, 5.6, 7.1, 8.2], "r²SCAN+rVV10": [0.62, 0.89, 4.2, 6.0, 7.3], "optB88-vdW": [0.26, 0.72, 6.0, 7.5, 8.5], "RPBE": [-0.02, 0.63, 7.0, 8.3, 9.3], "bonds_at_the_saddle": "C–H 1.43 Å", "log10_prefactor": 13.8}, {"step": "CH4* → CH4(g)", "times": "13", "rev-vdW-DF2": [0.14, 0.14, 11.2, 11.3, 11.3], "r²SCAN+rVV10": [0.2, 0.2, 10.6, 10.8, 10.9], "optB88-vdW": [0.18, 0.18, 10.8, 11.0, 11.1], "RPBE": [-0.11, 0.0, 13.0, 13.1, 13.1], "log10_prefactor": 12.6}]}]}, "competing_reactions": {"fastest_steps_of_each_reactant_and_ligand": {"Ir(EtCp)(chd)*": [{"step": "Ir(EtCp)(chd)* → Ir(chd)* + (EtCp)*", "values": "as above"}, {"step": "Ir(EtCp)(chd)* + H* → Ir(chd)* + EtCpH*", "note": "Its top isn't a converged saddle, but is held where a learned potential's was.", "rev-vdW-DF2": [-3.43, 0.13, 11.3, 11.4, 11.4], "r²SCAN+rVV10": [-3.65, 0.02, 12.4, 12.3, 12.2], "optB88-vdW": [-3.37, 0.25, 10.0, 10.3, 10.5], "RPBE": [-2.7, 0.52, 7.2, 7.9, 8.5], "log10_prefactor": 12.5}, {"step": "Ir(EtCp)(chd)* → Ir(cyclo[C(CH2CH2)CHCHCHCH])(chd)* + H*", "rev-vdW-DF2": [-4.17, 7.8, 8.5, 9.1], "r²SCAN+rVV10": [-4.68, 0.47, 9.0, 9.6, 10.0], "optB88-vdW": [-3.91, 0.8, 5.5, 6.7, 7.5], "RPBE": [-2.42, 1.13, 2.0, 3.8, 5.0], "bonds_at_the_saddle": "C–H 1.42 Å", "log10_prefactor": 13.7}, {"step": "Ir(EtCp)(chd)* → Ir(EtCp)(chd)(g)", "rev-vdW-DF2": [1.62, 1.62, 0.9, 3.8, 5.8], "r²SCAN+rVV10": [1.98, 1.98, -2.9, 0.7, 3.2], "optB88-vdW": [1.7, 1.7, 0.1, 3.1, 5.2], "RPBE": [-0.07, 0.0, 13.0, 13.1, 13.1], "log10_prefactor": 18.1}], "H2*": [{"step": "H2* → 2 H*, with no saddle by assumption", "values": "as above"}, {"step": "H2* → H2(g)", "values": "as above"}], "(EtCp)*": [{"step": "(EtCp)* → cyclo[C(CH2CH2)CHCHCHCH]* + H*", "values": "as above"}], "chd*": [{"step": "chd* → cyclo[CH2CHCHCHCHCH]* + H*", "rev-vdW-DF2": [-0.93, 0.12, 12.5, 12.6, 12.6], "r²SCAN+rVV10": [-1.1, 0.04, 13.0, 13.1, 13.1], "optB88-vdW": [-0.86, 0.19, 11.8, 12.0, 12.1], "RPBE": [-0.76, 0.24, 11.3, 11.6, 11.8], "bonds_at_the_saddle": "C–H 1.39 Å", "log10_prefactor": 13.7}, {"step": "chd* → chd(g)", "rev-vdW-DF2": [2.98, 2.98, -13.1, -7.6, -3.8], "r²SCAN+rVV10": [3.4, 3.4, -17.4, -11.2, -6.8], "optB88-vdW": [2.84, 2.84, -11.6, -6.3, -2.7], "RPBE": [1.36, 1.36, 4.2, 6.7, 8.4], "log10_prefactor": 18.7}]}, "the_precursor_alone": {"about": "One dose and purge of the precursor on the clean face at 400 °C, in rev-vdW-DF2's simulation.", "gases_given_off_less_taken_up_per_nm2": {"H2(g)": 7.9, "Ir(EtCp)(chd)(g)": -1.4, "C6H6(g)": 0.34}, "left_on_each_nm2": {"CCCHCHCC*": 2.2, "CHCCHCHC*": 0.52, "C*": 0.23, "CCHCHC*": 0.057}, "one_of_its_routes": "Ir(EtCp)(chd)(g) → Ir(s) + C6H6(g) + 1/3 CCCHCHCC* + CHCCHCHC* + 11/3 H2(g)", "steps": [{"step": "Ir(EtCp)(chd)(g) → Ir(EtCp)(chd)*", "values": "as above"}, {"step": "Ir(EtCp)(chd)* → Ir(chd)* + (EtCp)*", "values": "as above"}, {"step": "Ir(chd)* → Ir(cyclo[CH2CHCHCHCHCH])* + H*", "values": "as above"}, {"step": "(EtCp)* → cyclo[C(CH2CH2)CHCHCHCH]* + H*", "values": "as above"}, {"step": "cyclo[C(CH2CH2)CHCHCHCH]* → cyclo[C(CH2CH)CHCHCHCH]* + H*", "values": "as above"}, {"step": "Ir(cyclo[CH2CHCHCHCHCH])* → Ir* + cyclo[CH2CHCHCHCHCH]*", "values": "as above"}, {"step": "cyclo[C(CH2CH)CHCHCHCH]* → cyclo[C(CH2C)CHCHCHCH]* + H*", "values": "as above"}, {"step": "cyclo[C(CH2C)CHCHCHCH]* → CHCHCHCHCCH2C*", "values": "as above"}, {"step": "cyclo[CH2CHCHCHCHCH]* → C6H6* + H*", "values": "as above"}, {"step": "CHCHCHCHCCH2C* → CHCCHCHCCH2C* + H*", "values": "as above"}, {"step": "CHCCHCHCCH2C* → CHCCHCHC* + CH2C*", "values": "as above"}, {"step": "C6H6* → C6H6(g)", "rev-vdW-DF2": [3.11, 3.11, -15.5, -9.8, -5.8], "r²SCAN+rVV10": [3.58, 3.58, -20.5, -13.9, -9.3], "optB88-vdW": [2.9, 2.9, -13.3, -8.0, -4.3], "RPBE": [1.42, 1.42, 2.5, 5.0, 6.8], "log10_prefactor": 17.5}, {"step": "CH2C* → CHC* + H*", "values": "as above"}, {"step": "CHC* → CH* + C*", "times": "1/3", "rev-vdW-DF2": [-0.58, 1.35, -0.8, 1.6, 3.3], "r²SCAN+rVV10": [-0.71, 1.35, -0.9, 1.6, 3.3], "optB88-vdW": [-0.47, 1.4, -1.4, 1.1, 2.9], "RPBE": [-0.56, 1.35, -0.8, 1.6, 3.3], "bonds_at_the_saddle": "C–C 1.95 Å", "log10_prefactor": 13.5}, {"step": "2 CHC* → CCHCHC*", "times": "1/3", "values": "as above"}, {"step": "CH* → C* + H*", "times": "1/3", "rev-vdW-DF2": [0.09, 1.03, 3.5, 5.2, 6.5], "r²SCAN+rVV10": [0.01, 1.06, 3.3, 5.0, 6.3], "optB88-vdW": [0.13, 1.09, 2.9, 4.8, 6.1], "RPBE": [0.14, 1.08, 3.0, 4.8, 6.1], "bonds_at_the_saddle": "C–H 1.46 Å", "log10_prefactor": 14.3}, {"step": "CCHCHC* + C* → CCHCHCC*", "times": "1/3", "values": "as above"}, {"step": "CCHCHCC* + C* → CCCHCHCC*", "times": "1/3", "values": "as above"}, {"step": "2 H* → H2*, with no saddle by assumption", "times": "11/3", "values": "as above"}, {"step": "H2* → H2(g)", "times": "11/3", "values": "as above"}, {"step": "Ir* → Ir(s)", "values": "as above"}]}, "by_thermodynamics": {"about": "Each reactant's most favourable overall reaction by itself or with the film, whatever its rate, among the calculated solids and this network's gases, by rev-vdW-DF2's free energy at 300 °C.", "Ir(EtCp)(chd)": {"reaction": "Ir(EtCp)(chd)(g) → Ir(s) + 35/4 C(s) + 17/4 CH4(g)", "electronic energy, and free energy at 200, 300 and 400 °C with each gas at 1 bar, in eV": {"rev-vdW-DF2": [-5.58, -7.75, -8.15, -8.54], "r²SCAN+rVV10": [-5.75, -7.93, -8.33, -8.71], "optB88-vdW": [-5.77, -7.94, -8.34, -8.73], "RPBE": [-4.66, -6.84, -7.24, -7.62]}, "agreement": "The functionals agree on the sign at 300 °C, where they differ by up to 1.10 eV, or 14% of its mean size."}, "H2": "none"}, "decomposition_in_the_gas": {"method": "Single points in Gaussian bases in our DFT code, on PBE0-D3(BJ) structures, for the single steps that a search with the learned potential OrbMol-v2 found likeliest. Saddles have transition-state theory's rates, and bonds that break without one a ceiling, from rejoining at every collision. The rates are for 10 Pa of the vapour in 100 Pa of N2, and are forward ones alone, so less is lost where the products rejoin. Surfaces, chains and routes of several steps aren't counted, and can be far faster. Against 5 measured rates of silanes' and aluminium alkyls' eliminations at high pressure, the rates were off by a mean factor of 18.1 in ωB97M-V, 19.8 in PBE0-D3(BJ) and 86.0 in r²SCAN-D4. As free-energy barriers, in ωB97M-V, 8 differences between them of over 0.2 eV (0.68 on average) were 29% off, and 100% had the right sign. So ωB97M-V missed our pass mark (tenfold, with differences under 50% off and 85% right in sign). No transition metal's rate was checked, nor the slowing at low pressure. These rates aren't in the simulation.", "Ir(EtCp)(chd)": {"fastest_at_400_°C": "Ir(EtCp)(chd) → Ir(cyclo[C(CH2)CHCHCHCH])(chd) + CH3", "doubts": ["A cyclic diene can pass its hydrogens to the metal and on to another ligand, or lose them as H2, in several steps, which the total lacks."], "log10 of a ceiling on the calculated channels' forward rate per second at 200, 300 and 400 °C": {"ωB97M-V": [-18.8, -12.1, -7.4], "PBE0-D3(BJ)": [-17.1, -10.7, -6.2], "r²SCAN-D4": [-13.6, -7.8, -3.8], "ωB97M(2)": [-19.1, -12.3, -7.6], "CCSD(T)": [-18.1, -11.6, -7.0]}}, "H2": {"fastest_at_400_°C": "H2 → 2 H", "log10 of a ceiling on the calculated channels' forward rate per second at 200, 300 and 400 °C": {"ωB97M-V": [-39.8, -31.6, -25.8], "PBE0-D3(BJ)": [-38.0, -30.1, -24.5], "r²SCAN-D4": [-39.4, -31.3, -25.6], "ωB97M(2)": [-39.8, -31.6, -25.8], "CCSD(T)": [-40.2, -31.9, -26.1]}}}}, "simulated_growth": {"about": "Simulated every 25 °C. Growth is the metal's atoms a nm² in the last cycle, and counts from 0.15. It's unlimited, as in chemical vapour deposition, if it's over 30 or if a dose of the precursor by itself still deposits over a quarter as much after 200 to 1,900 s of it, on the shared steps, which lack any traps or routes that this cycle's add. That deposit may then still be changing, by tenfold or more. What one reactant deposits otherwise is named at about that share, and etching is a net loss of the metal. Such rates assume an endless supply of gas. Self-limited growth needn't be saturated, since the cycle may clear the residues that stop a reactant by itself. A window is where growth is self-limited, the metal's share of the deposit is within 9 at.% of the film's, the precursor doesn't go on depositing with its residues, and no foreign solid is named. One is named only if it's favoured at the end of every dose (in unlimited growth, of the precursor's), among the elements and the incomplete set of compounds, nearly all binary, that were calculated. The face also has to hold over one atom a nm² of each of its foreign elements, even if only in whole ligands, so a solid may be favoured within a window too. Of several, the one that gains most for each of its atoms is named, though another may be more stable. Where the cycles swing, and no solid passes that test in all of them, one that passes it in over half of them is named. All four functionals put every checked deposition from a halide, a carbonyl or RuO4 too far uphill, by about half of its enthalpy's mean size, so a lack of growth, or etching, may be false even where they agree.", "doubt": "The precursor's carbon has no sink in the model's main runs, so any that stays shuts the face, and limits the growth by assumption. A lack of deposition by the precursor alone, or a window's upper end, is therefore no sign that it's stable. In the other limit, if its carbon can also become graphite with no barrier, which may be too easy, the precursor alone first goes on depositing at 300 °C in rev-vdW-DF2. Only bare C atoms and chains become graphite, so any other fragments can jam the face, and delay that by over 100 K.", "rev-vdW-DF2": {"outcomes": {"50 to 125 °C": "no growth of Ir", "150 to 225 °C": "no growth of Ir, with solid C favoured", "250 °C": "no growth of Ir", "275 to 650 °C": "self-limited growth"}, "°C": [100, 150, 200, 250, 300, 350, 400], "Ir in a cycle": [0, 0, 0, 0.076, 0.33, 0.54, 0.62], "Ir from the precursor alone, with no sink for its carbon": [0, 0, 0, 0, 0, 0, 0], "Ir from the precursor alone, if its residues can form solids, and its carbon graphite, with no barrier": [0, 0, 0, 0, 0.44, 5.4, 28], "C left in broken ligands by its first dose": [19, 18, 18, 17, 17, 17, 16], "at_250_°C_where_the_cycles_give_no_growth": {"left_on_each_nm2": {"C*": 2.6, "CHCCHCHC*": 2.1}, "most_limiting_step": "CH3* + H* → CH4*, in the dose and purge of H2. Its barrier on the bare face is 0.77 eV. Made ten times faster both ways, it raises the growth a few cycles later from 0.075 to 0.24, the most of 20 tried that pile up no residue. Over the last 20 of 200 more cycles the mean growth is 0.15 with that haste, and 0.07 without."}}, "r²SCAN+rVV10": {"outcomes": {"50 to 225 °C": "no growth of Ir", "250 to 275 °C": "no growth of Ir, with solid C favoured", "300 °C": "no growth of Ir", "325 to 650 °C": "self-limited growth"}, "°C": [100, 150, 200, 250, 300, 350, 400], "Ir in a cycle": [0, 0, 0, 0, 0.0081, 1.2, 1.2], "Ir from the precursor alone, with no sink for its carbon": [0, 0, 0, 0, 0, 0, 0], "Ir from the precursor alone, if its residues can form solids, and its carbon graphite, with no barrier": [0, 0, 0, 0, 0, 9.8], "C left in broken ligands by its first dose": [24, 24, 24, 22, 18, 18, 18], "at_300_°C_where_the_cycles_give_no_growth": {"left_on_each_nm2": {"CHCCHCHC*": 2.0, "CCHCHC*": 1.5, "CCHCHCC*": 0.32, "H*": 0.11}, "most_limiting_step": "CCHCHC* → 2 CHC*, in the dose and purge of H2. Its barrier on the bare face is 1.35 eV. Made ten times faster both ways, it raises the growth a few cycles later from 0.0081 to 0.49, the most of 18 tried that pile up no residue. Over the last 20 of 200 more cycles the mean growth is 0.52 with that haste, and 0.0084 without."}}, "optB88-vdW": {"outcomes": {"50 to 125 °C": "no growth of Ir", "150 to 225 °C": "no growth of Ir, with solid C favoured", "250 to 475 °C": "self-limited growth", "500 to 650 °C": "self-limited growth, with solid C favoured"}, "°C": [100, 150, 200, 250, 300, 350, 400], "Ir in a cycle": [0, 0, 0, 0.21, 0.63, 1.0, 0.84], "Ir from the precursor alone, with no sink for its carbon": [0, 0, 0, 0, 0, 0, 0], "Ir from the precursor alone, if its residues can form solids, and its carbon graphite, with no barrier": [0, 0, 0, 0, 1.2, 6.7, 44], "still_changing_in_the_last_cycle": "75 and 125 °C", "C left in broken ligands by its first dose": [18, 18, 17, 17, 17, 17, 16], "at_225_°C_where_the_cycles_give_no_growth": {"left_on_each_nm2": {"CHCCHCHC*": 2.5, "CCHCHCC*": 0.42, "CCHCHC*": 0.38, "CCCHCHCC*": 0.2}, "most_limiting_step": "(EtCp)* + H* → EtCpH*, in the dose and purge of H2. Its barrier on the bare face is 1.06 eV. Made ten times faster both ways, it raises the growth a few cycles later from 5.5e-05 to 0.00014, the most of 25 tried that pile up no residue. Over the last 20 of 200 more cycles the mean growth is 0.00018 with that haste, and 6e-05 without."}}, "RPBE": {"outcomes": {"50 to 650 °C": "no growth of Ir"}, "°C": [100, 150, 200, 250, 300, 350, 400], "Ir in a cycle": [0, 0, 0, 0, 0, 0, 0], "Ir from the precursor alone, with no sink for its carbon": [0, 0, 0, 0, 0, 0, 0], "Ir from the precursor alone, if its residues can form solids, and its carbon graphite, with no barrier": [0, 0, 0, 0, 0, 0, 0], "C left in broken ligands by its first dose": [0, 0, 0, 0, 0, 0, 0], "at_400_°C_where_the_cycles_give_no_growth": {"left_on_each_nm2": {}, "most_limiting_step": "Ir(EtCp)(chd)* → Ir(chd)* + (EtCp)*, in the dose and purge of Ir(EtCp)(chd). Its barrier on the bare face is 0.49 eV. Made ten times faster both ways, it raises the growth a few cycles later from 6.9e-05 to 0.00063, the most of 29 tried that pile up no residue. Over the last 20 of 200 more cycles the mean growth is 0.00049 with that haste, and 6.7e-05 without."}}, "rev-vdW-DF2, if every adsorbate crowds every other": {"50 to 75 °C": "no growth of Ir", "100 to 250 °C": "no growth of Ir, with solid C favoured", "275 to 375 °C": "self-limited growth, with solid C favoured", "400 to 650 °C": "self-limited growth"}}, "one_simulated_cycle": {"about": "Cycle 18 of rev-vdW-DF2's simulation at 350 °C, on each nm². Only the largest amounts are given.", "doses": [{"dose": "Ir(EtCp)(chd)", "gases_given_off_less_taken_up": {"H2(g)": 2.6, "Ir(EtCp)(chd)(g)": -0.54, "C6H6(g)": 0.3}, "left_after_its_purge": {"C*": 4.3, "CCCHCHCC*": 0.87, "CHCCHCHC*": 0.14}}, {"dose": "H2", "gases_given_off_less_taken_up": {"H2(g)": -9.3, "CH4(g)": 5.2, "C2H4(g)": 0.0069}, "left_after_its_purge": {"C*": 5.1}}]}, "simulated_window_up_to_400_°C": {"rev-vdW-DF2": "275 to 400 °C", "r²SCAN+rVV10": "325 to 400 °C", "optB88-vdW": "250 to 400 °C", "RPBE": "none", "agreement": "The functionals disagree on whether there is one.", "rev-vdW-DF2, if every adsorbate crowds every other": "400 °C", "rev-vdW-DF2, if the steps whose tops weren't found have no barrier": "275 to 400 °C", "what the precursor's own deposition leaves of each window if its carbon can also become graphite with no barrier": {"rev-vdW-DF2": "275 °C", "r²SCAN+rVV10": "325 °C", "optB88-vdW": "250 to 275 °C"}, "caveat": "Within rev-vdW-DF2's window, a long dose of the precursor by itself favours solid C. It might go on decomposing on that solid, which the model can't show, so a real window may end far lower.", "solids_within_a_cycle": "At 350 °C rev-vdW-DF2 favours solid C after Ir(EtCp)(chd), by 0.88 eV an atom. The model keeps such atoms on top, for another dose to remove, so a real film may be less pure, or that solid."}}